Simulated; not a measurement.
{"formula": "Y2NiIr3Ga4", "space_group": "P-4m2", "property": "plasma frequency and Fermi velocity", "method": {"name": "r²SCAN", "program": "The DFT code and BoltzTraP2 26.3.1", "known_error": "In our tests on 28 metals, its plasma frequencies missed the measured ones by 13% in the median and were mostly too high, most of all in the magnets Fe and FeSn, at 1.7 and 2.6 times the measured."}, "notes": ["BoltzTraP2 interpolated the bands from 126 irreducible k-points. The sums over the Fermi surface are at 300 K, without spin–orbit coupling. The plasma frequency is Drude's, unscreened. All electrons are taken to have one mean free path λ, which isn't calculated. Correlations that make electrons heavier are left out."], "values": {"plasma_frequency_eV": 4.21, "rms_fermi_velocity_1e5_m_per_s": 5.26, "resistivity_times_mean_free_path_1e-16_ohm_m2": 15.1, "lowest_plasma_frequency_eV": 3.33, "highest_plasma_frequency_eV": 4.59, "resistivity_times_mean_free_path_along_best_axis_1e-16_ohm_m2": 12.3, "resistivity_times_mean_free_path_along_worst_axis_1e-16_ohm_m2": 27.1}, "structure": {"cell": {"a": 4.066, "c": 10.558}, "sites": [["Y", "2g", 0, 0.5, 0.2433], ["Ni", "1a", 0, 0, 0], ["Ir", "1b", 0.5, 0.5, 0], ["Ir", "2g", 0, 0.5, 0.6403], ["Ga", "1c", 0.5, 0.5, 0.5], ["Ga", "1d", 0, 0, 0.5], ["Ga", "2g", 0, 0.5, 0.8742]], "relaxed_in": "r²SCAN", "starting_structure": "a calculated one from the Alexandria database"}, "ground_state": {"method": "r²SCAN", "program": "dft", "energy_above_hull_meV_per_atom": 28, "magnetic_order": "none"}, "notes_on_the_results": {"notes": ["The plasma frequency is 4.59 eV in the ab plane and 3.33 along c, with a root mean square of 4.21. On their own k-mesh, these sums have 0.43 states per eV and atom at the Fermi level.", "The resistivity times λ is 12.3 × 10⁻¹⁶ Ω m² in the ab plane and 27.1 along c, with a harmonic mean of 15.1."]}, "run_times": {"this_property": ["r²SCAN single point with band energies (10 atoms, 256 k-points, bands at 50 k-points): 25 s on 4 vCPUs (AMD EPYC).", "r²SCAN single point with band energies, 2 runs (10 atoms, 256 k-points): 15 s (bands at 126 k-points) and 21 s (bands at 320 k-points) on 16 vCPUs (AMD EPYC).", "BoltzTraP2, band interpolation and Boltzmann transport, 2 runs (10 atoms, 10 bands): 5 s (50 irreducible k-points) and 6 s (126 irreducible k-points) on 4 vCPUs (AMD EPYC).", "Together these used 12 vCPU-minutes."]}}